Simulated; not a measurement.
{"material": "amorphous SiO₂/largely crystalline HfO₂ with an oxide layer of 75% Nb and 25% Ga", "family": "dipole layers between amorphous silica and largely crystalline hafnia", "design": {"dopant": "Ga", "codopant": "Nb", "share": 75}, "added_cations_1e14_per_cm2": {"Ga": 1.81, "Nb": 5.44}, "method": "Learned potentials made this structure. NEP89 quenched the two films, and PET-MAD relaxed them, and then, with every mass set to 25 u, melted the middle of the stack at 5000 K, held it at 3200 K for 4.5 ps, cooled it to 1400 K in 9 ps and then to 100 K, and relaxed it. r²SCAN at 500 eV (PAW, Γ point, dipole correction) then relaxed it for up to 12 steps, towards 0.12 eV/Å. Atoms tagged 0 stayed where the potentials put them, and those tagged 2 moved as one body. The undoped stacks' and crystalline oxides' values were calculated beforehand in the DFT code, with the same PAW files. A threshold shift is the vacuum step of a blank, which is the same stack with a layer of HfO₂, less this stack's.", "check_against_measurements": "This method missed its check: for six elements, differences between mean shifts were 0.32 V off, where 0.25 was allowed and predicting no change gives 0.44. That supports a large change's direction, and not its size. The other quantities are unchecked. No measured shift was compared for Ga. No measured shift was compared for Nb.", "limits": "There is no silicon channel, gate metal or fixed charge, and the layer was put at the interface by hand. The potentials have no explicit long-range electrostatics. PET-MAD's energies favour large dipoles more than r²SCAN's do, so it probably exaggerates differences between layers. The slab's free faces can set its gap. The melt's height is fixed by an assumed volume for each oxide, which the added thickness mostly repeats.", "note": "This is one small glass. Its step scatters from glass to glass by 0.6 to 1.2 V, depending on the layer, so only the mean of many is a prediction. A state's shares are as the DFT code divides it among the atoms, and another division would give other shares.", "zero_of_the_shifts": "The blank only adds HfO₂ to HfO₂, which should shift nothing, yet its vacuum step lies 0.26 ± 0.05 V from that of the stack with no layer, for an unknown cause. So the zero of these shifts is unsure by about that much, and those from the blank were mostly more negative than the measured ones. This layer's mean shift is negative from the blank and positive from the stack with no layer, so the calculation doesn't show which way it moves a threshold.", "threshold_shift_of_all_cells_V": {"mean": -0.053, "standard_error": 0.064, "cells": 125, "mean_from_the_stack_with_no_layer": 0.201}, "r2SCAN": {"vacuum_step_hafnia_less_silica_eV": -1.634, "slab_gap_eV": 3.41, "highest_filled_state_shares": {"O": 0.95, "Si": 0.0, "Hf": 0.04, "Ga": 0.0, "Nb": 0.0}, "lowest_empty_state_shares": {"O": 0.32, "Si": 0.01, "Hf": 0.03, "Ga": 0.0, "Nb": 0.64}, "threshold_shift_V": 0.219, "largest_force_left_eV_per_angstrom": 0.095, "dopants": {"Ga": {"effective_coordination_number": 4.47, "oxygen_bond_angstrom": 1.887, "share_of_its_oxygens_on_Si": 0.12, "share_of_its_oxygens_on_Hf": 0.62}, "Nb": {"effective_coordination_number": 4.53, "oxygen_bond_angstrom": 1.903, "share_of_its_oxygens_on_Si": 0.32, "share_of_its_oxygens_on_Hf": 0.32}}, "Si_O_Si_bridges": 43, "oxygens_on_one_Si": 10, "O_O_bonds": 0}, "structure_from_the_learned_potentials": {"cell_angstrom": [10.5, 10.5, 29.0], "elements": "O O O O O Si Si O Si Si Si O Si Si O O O Si O Si Si O O Si Si Si O O O O O Si O O O O O O O O Si O O O Si O O O O O O O O Si O O O Si Si O Si Si Si O Si O Si O O O O O Hf O O O Hf O Hf O O O O O O O Hf O O O Hf Hf O O O O Hf O O O O O O Hf Hf O Hf O Hf O O Hf O O Hf Hf O O Hf O Hf O Hf O Hf O Hf O O Hf O Hf O O Hf O O O O O O O Hf Hf Ga Nb O Nb O O O O Ga O O O O O Nb Nb O O Nb O Nb O O O O O", "tags": "10101100000011110010110100110001001100111010000101011100101101001011011021122222121211221221222121211111111222211122211221121112221212122121121111111111111111111111111111", "positions_angstrom": [[9.343, 7.3, 9.972], [6.463, 9.793, 5.036], [8.604, 5.915, 12.134], [7.145, 3.904, 5.417], [5.706, 0.146, 11.992], [9.277, 0.792, 8.762], [5.062, 9.721, 5.874], [4.737, 3.018, 5.96], [2.286, 0.317, 5.954], [1.471, 7.931, 7.223], [6.609, 5.971, 8.31], [3.157, 4.156, 7.69], [2.167, 5.307, 11.907], [8.539, 5.998, 10.516], [1.129, 8.123, 8.829], [5.348, 2.487, 16.356], [5.326, 6.929, 7.935], [5.747, 4.28, 6.152], [1.586, 6.788, 12.447], [3.699, 2.698, 7.15], [10.419, 8.508, 9.853], [8.518, 6.543, 15.097], [3.79, 0.089, 5.318], [4.877, 1.506, 12.379], [8.681, 3.822, 5.985], [6.807, 9.943, 8.304], [9.727, 9.908, 9.446], [2.457, 2.553, 9.721], [4.597, 8.189, 5.765], [6.177, 4.528, 7.703], [0.676, 4.201, 8.329], [3.891, 1.734, 9.82], [8.748, 3.639, 7.605], [8.982, 10.395, 5.097], [3.77, 5.557, 12.143], [7.007, 6.01, 9.888], [1.889, 9.407, 6.666], [8.011, 6.479, 7.589], [9.772, 2.145, 9.507], [7.646, 0.79, 8.694], [2.137, 4.032, 9.034], [4.516, 2.015, 8.369], [3.946, 0.345, 18.15], [9.978, 0.842, 7.313], [9.97, 1.032, 5.698], [5.452, 10.163, 7.414], [8.366, 7.775, 5.274], [4.792, 2.394, 11.012], [2.732, 6.909, 6.971], [0.415, 8.82, 11.36], [0.962, 0.732, 5.09], [3.321, 1.098, 12.601], [3.96, 0.09, 10.066], [0.988, 8.269, 12.74], [9.45, 2.54, 5.338], [2.49, 1.681, 6.828], [4.705, 8.264, 11.487], [7.912, 9.303, 5.615], [5.146, 9.681, 10.793], [6.304, 9.292, 9.701], [9.066, 6.73, 6.329], [6.269, 2.499, 15.04], [4.341, 6.862, 6.625], [4.889, 5.607, 5.72], [2.222, 0.52, 13.596], [9.337, 5.275, 5.647], [9.741, 3.645, 8.871], [0.912, 1.489, 13.599], [0.046, 7.358, 6.659], [2.122, 5.103, 10.269], [9.229, 4.633, 10.019], [7.828, 9.237, 7.249], [9.618, 9.423, 22.424], [3.041, 8.372, 16.164], [4.06, 3.979, 18.415], [0.231, 0.673, 22.144], [6.95, 7.672, 23.515], [5.798, 2.423, 23.954], [4.359, 2.421, 22.434], [2.99, 9.414, 23.896], [6.549, 4.132, 18.254], [0.546, 5.923, 23.96], [9.335, 4.23, 18.295], [5.799, 5.926, 23.954], [4.117, 2.264, 20.232], [9.343, 2.466, 20.194], [6.95, 4.173, 23.52], [2.989, 5.918, 23.908], [1.592, 9.499, 20.139], [0.232, 4.171, 22.147], [9.615, 2.423, 22.426], [2.834, 7.661, 19.857], [2.953, 0.671, 21.949], [5.478, 4.171, 22.138], [2.99, 2.413, 23.913], [4.098, 5.875, 20.247], [9.617, 5.923, 22.423], [1.523, 2.398, 19.91], [0.546, 2.42, 23.964], [2.031, 4.353, 15.283], [9.43, 0.683, 18.331], [4.116, 9.491, 20.34], [2.006, 9.43, 13.278], [5.433, 2.45, 18.403], [0.209, 5.948, 18.61], [6.305, 5.99, 13.112], [0.148, 9.454, 18.697], [5.48, 7.669, 22.128], [4.361, 5.919, 22.433], [2.956, 7.659, 21.948], [8.237, 2.427, 23.892], [8.07, 7.688, 19.836], [9.34, 9.421, 20.297], [1.309, 4.255, 18.237], [1.698, 7.668, 23.533], [1.697, 4.168, 23.54], [8.206, 4.173, 21.935], [9.308, 7.738, 18.176], [5.194, 5.707, 18.418], [8.206, 0.677, 21.935], [6.947, 0.674, 23.517], [9.37, 5.967, 20.249], [2.733, 0.701, 19.873], [8.237, 9.424, 23.884], [2.66, 4.131, 19.83], [1.423, 0.63, 18.143], [8.012, 0.75, 19.765], [2.954, 4.161, 21.956], [0.547, 9.421, 23.961], [4.363, 9.419, 22.426], [5.461, 8.316, 14.227], [1.699, 0.669, 23.535], [9.58, 4.077, 14.025], [0.234, 7.674, 22.139], [7.957, 4.174, 19.751], [5.798, 9.423, 23.947], [8.238, 5.927, 23.887], [1.594, 5.905, 20.114], [8.208, 7.671, 21.932], [8.365, 9.22, 15.987], [6.834, 6.147, 19.648], [5.476, 0.673, 22.132], [0.099, 2.544, 18.351], [2.511, 10.202, 16.693], [5.243, 9.478, 18.751], [8.057, 5.27, 13.898], [0.266, 2.6, 16.181], [4.926, 7.872, 15.932], [0.477, 6.49, 16.368], [10.422, 8.161, 13.992], [0.54, 9.328, 16.52], [6.826, 2.411, 20.01], [7.177, 0.063, 16.435], [6.78, 0.848, 18.071], [7.345, 1.292, 15.154], [5.443, 2.286, 13.639], [5.865, 6.449, 16.599], [1.358, 7.736, 18.479], [9.759, 8.079, 15.761], [0.669, 3.202, 14.459], [2.81, 0.688, 15.102], [5.706, 9.4, 16.769], [2.309, 6.085, 15.828], [3.696, 6.574, 14.556], [4.807, 6.938, 12.891], [6.879, 9.324, 19.615], [7.018, 3.949, 14.77], [4.46, 7.785, 18.493], [3.295, 5.953, 17.271], [1.504, 4.138, 12.762]]}, "structure_after_r2SCAN": {"cell_angstrom": [10.5, 10.5, 29.0], "elements": "O O O O O Si Si O Si Si Si O Si Si O O O Si O Si Si O O Si Si Si O O O O O Si O O O O O O O O Si O O O Si O O O O O O O O Si O O O Si Si O Si Si Si O Si O Si O O O O O Hf O O O Hf O Hf O O O O O O O Hf O O O Hf Hf O O O O Hf O O O O O O Hf Hf O Hf O Hf O O Hf O O Hf Hf O O Hf O Hf O Hf O Hf O Hf O O Hf O Hf O O Hf O O O O O O O Hf Hf Ga Nb O Nb O O O O Ga O O O O O Nb Nb O O Nb O Nb O O O O O", "tags": "10101100000011110010110100110001001100111010000101011100101101001011011021122222121211221221222121211111111222211122211221121112221212122121121111111111111111111111111111", "positions_angstrom": [[9.345, 7.345, 9.875], [6.463, 9.793, 5.036], [8.773, 6.037, 12.078], [7.145, 3.904, 5.417], [5.755, 0.196, 11.965], [9.268, 0.813, 8.757], [5.062, 9.721, 5.874], [4.737, 3.018, 5.96], [2.286, 0.317, 5.954], [1.471, 7.931, 7.223], [6.609, 5.971, 8.31], [3.157, 4.156, 7.69], [2.322, 5.408, 11.786], [8.58, 6.05, 10.467], [1.154, 8.152, 8.819], [5.526, 2.566, 16.191], [5.326, 6.929, 7.935], [5.747, 4.28, 6.152], [1.851, 6.901, 12.375], [3.699, 2.698, 7.15], [10.431, 8.54, 9.815], [8.707, 6.666, 15.037], [3.79, 0.089, 5.318], [5.005, 1.615, 12.29], [8.681, 3.822, 5.985], [6.807, 9.943, 8.304], [9.732, 9.94, 9.446], [2.494, 2.623, 9.765], [4.597, 8.189, 5.765], [6.177, 4.528, 7.703], [0.676, 4.201, 8.329], [3.918, 1.783, 9.826], [8.748, 3.639, 7.605], [8.982, 10.395, 5.097], [3.942, 5.524, 11.986], [7.025, 6.033, 9.889], [1.889, 9.407, 6.666], [8.011, 6.479, 7.589], [9.763, 2.16, 9.512], [7.639, 0.802, 8.68], [2.148, 4.066, 9.016], [4.516, 2.015, 8.369], [4.193, 0.436, 17.913], [9.978, 0.842, 7.313], [9.97, 1.032, 5.698], [5.452, 10.163, 7.414], [8.366, 7.775, 5.274], [4.939, 2.461, 10.904], [2.732, 6.909, 6.971], [0.452, 8.811, 11.311], [0.962, 0.732, 5.09], [3.423, 1.305, 12.494], [3.974, 0.142, 10.078], [1.161, 8.347, 12.652], [9.45, 2.54, 5.338], [2.49, 1.681, 6.828], [4.697, 8.312, 11.422], [7.912, 9.303, 5.615], [5.166, 9.731, 10.779], [6.325, 9.306, 9.704], [9.066, 6.73, 6.329], [6.451, 2.628, 14.885], [4.341, 6.862, 6.625], [4.889, 5.607, 5.72], [2.321, 0.648, 13.434], [9.337, 5.275, 5.647], [9.74, 3.653, 8.867], [0.987, 1.575, 13.419], [0.046, 7.358, 6.659], [2.181, 5.225, 10.161], [9.238, 4.662, 9.998], [7.828, 9.237, 7.249], [9.917, 9.55, 22.184], [3.268, 8.464, 15.909], [4.351, 4.112, 18.204], [0.53, 0.8, 21.905], [7.249, 7.799, 23.276], [6.097, 2.55, 23.715], [4.658, 2.548, 22.195], [3.289, 9.541, 23.657], [6.84, 4.241, 18.024], [0.845, 6.05, 23.721], [9.624, 4.362, 18.074], [6.098, 6.053, 23.715], [4.419, 2.376, 20.0], [9.635, 2.589, 19.962], [7.25, 4.3, 23.281], [3.288, 6.044, 23.669], [1.885, 9.634, 19.927], [0.531, 4.298, 21.908], [9.915, 2.55, 22.187], [3.134, 7.791, 19.619], [3.252, 0.798, 21.71], [5.778, 4.298, 21.899], [3.289, 2.54, 23.674], [4.394, 6.019, 20.012], [9.916, 6.05, 22.184], [1.824, 2.524, 19.695], [0.846, 2.547, 23.724], [2.251, 4.389, 15.109], [9.684, 0.798, 18.113], [4.424, 9.613, 20.098], [2.155, 9.567, 13.087], [5.705, 2.573, 18.22], [0.508, 6.055, 18.392], [6.479, 5.99, 12.966], [0.438, 9.591, 18.495], [5.779, 7.796, 21.889], [4.66, 6.046, 22.194], [3.255, 7.786, 21.709], [8.536, 2.554, 23.653], [8.355, 7.803, 19.606], [9.622, 9.527, 20.065], [1.599, 4.37, 18.015], [1.998, 7.795, 23.294], [1.996, 4.295, 23.3], [8.505, 4.3, 21.696], [9.574, 7.857, 17.902], [5.494, 5.821, 18.188], [8.505, 0.804, 21.696], [7.246, 0.8, 23.278], [9.665, 6.108, 20.014], [3.021, 0.824, 19.641], [8.537, 9.55, 23.645], [2.946, 4.262, 19.602], [1.681, 0.755, 17.941], [8.285, 0.858, 19.538], [3.253, 4.288, 21.716], [0.847, 9.548, 23.722], [4.662, 9.546, 22.187], [5.676, 8.339, 14.015], [1.998, 0.796, 23.296], [9.733, 4.184, 13.938], [0.533, 7.8, 21.9], [8.25, 4.301, 19.516], [6.098, 9.55, 23.708], [8.537, 6.054, 23.648], [1.894, 6.032, 19.885], [8.508, 7.798, 21.693], [8.612, 9.388, 15.793], [7.128, 6.264, 19.413], [5.776, 0.8, 21.893], [0.383, 2.655, 18.145], [2.738, 10.276, 16.489], [5.531, 9.618, 18.487], [8.23, 5.394, 13.829], [0.477, 2.692, 16.015], [5.147, 7.952, 15.731], [0.734, 6.566, 16.213], [10.659, 8.2, 13.93], [0.785, 9.432, 16.351], [7.13, 2.532, 19.79], [7.389, 0.198, 16.202], [6.998, 0.925, 17.875], [7.561, 1.452, 14.956], [5.609, 2.432, 13.502], [6.128, 6.537, 16.37], [1.639, 7.872, 18.279], [9.942, 8.166, 15.687], [0.828, 3.292, 14.284], [2.918, 0.828, 14.934], [5.939, 9.52, 16.492], [2.532, 6.118, 15.646], [3.944, 6.582, 14.399], [4.97, 6.92, 12.732], [7.162, 9.412, 19.368], [7.183, 4.087, 14.697], [4.751, 7.917, 18.228], [3.558, 6.076, 17.075], [1.602, 4.256, 12.622]]}, "run_times": ["melt and quench of 2 cells with the learned potential PET-MAD, 64 runs (170 atoms): 2,083 to 6,668 s each on 4 vCPUs (AMD EPYC, Intel Xeon).", "r²SCAN relaxation, 128 runs (170 atoms): 102 to 1,479 s each on 16 vCPUs (AMD EPYC, Intel Xeon).", "HSE06 single point, 4 runs (170 atoms): 487 to 857 s each on 16 vCPUs (AMD EPYC, Intel Xeon)."]}